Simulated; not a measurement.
{"formula": "CaAu2GeSe2S2", "space_group": "C2", "property": "dielectric response", "method": {"name": "r²SCAN perturbation theory for the field, and r²SCAN+rVV10 finite displacements for the vibrations, at 0 K", "program": "dft", "known_error": "In our tests against measurements, in r²SCAN, electronic permittivities over 5, in transition metals' compounds, were typically 16% too high (12 crystals), and static ones under 20 in those compounds were 13% off (10, mostly measured at room temperature)."}, "notes": ["In our tests on crystals that have gaps under 1.5 eV and no Pb or Bi, the electronic permittivity was up to 40% off.", "The indices and the reflectance, at normal incidence, hold well below the gap and above the vibrations, and the polarisability is by Clausius and Mossotti's relation. A single permittivity is a mean over directions, and the single index and the reflectance follow from the mean electronic permittivity. The principal indices are listed lowest first, and the birefringence is their spread.", "Tensors have x along a and y in the plane of a and b, and a Born tensor is that of the atom at its site's listed position, with a row for each direction of the field. An element's sites are numbered in the structure's order.", "The listed frequencies are harmonic, at Γ and transverse, with each degenerate set given once. Stability away from Γ wasn't calculated.", "The static permittivity is for a cell that keeps its shape, so it leaves out any part from a piezoelectric strain.", "The values leave out spin–orbit coupling.", "The remaining notes are on the crystal's structure and ground state.", "The gap in r²SCAN+rVV10 is typically 20 to 30% too narrow, by our tests."], "caution": "Some of these results are doubtful; see the notes after them.", "structure": {"cell": {"a": 10.697, "b": 7.042, "c": 6.424, "beta": 125.86}, "sites": [["Ca", "2a", 0, 0, 0], ["Au", "2b", 0, 0.287, 0.5], ["Au", "2b", 0, 0.7168, 0.5], ["Ge", "2a", 0, 0.513, 0], ["Se", "4c", 0.1667, 0.3127, 0.9663], ["S", "4c", 0.1487, 0.7007, 0.3454]], "relaxed_in": "r²SCAN+rVV10", "starting_structure": "a calculated one from the Open Quantum Materials Database"}, "values": {"static_permittivity": 14.4, "electronic_permittivity": 6.69, "ionic_permittivity": 7.73, "refractive_index": 2.59, "principal_refractive_indices": [2.45, 2.537, 2.76], "birefringence": 0.31, "reflectance_below_the_gap": 0.196, "electronic_polarisability_Å3_per_formula_unit": 30.6, "static_permittivity_tensor": [[19.7, 0, 1.8], [0, 8.37, 0], [1.8, 0, 15.2]], "electronic_permittivity_tensor": [[6.78, 0, -0.54], [0, 6.0, 0], [-0.54, 0, 7.27]], "born_charges_e": [{"site": "Ca", "mean": 2.57, "tensor": [[2.34, 0, -0.06], [0, 3.33, 0], [-0.01, 0, 2.04]]}, {"site": "Au1", "mean": 0.31, "tensor": [[0.14, 0, 0.16], [0, -0.06, 0], [0, 0, 0.85]]}, {"site": "Au2", "mean": 0.35, "tensor": [[0.74, 0, -0.14], [0, 0.01, 0], [-0.01, 0, 0.31]]}, {"site": "Ge", "mean": 2.59, "tensor": [[2.48, 0, -0.87], [0, 2.6, 0], [-0.79, 0, 2.69]]}, {"site": "Se", "mean": -1.33, "tensor": [[-1.61, 0.18, 0.14], [-0.14, -1.31, 0.1], [0.45, -0.2, -1.06]]}, {"site": "S", "mean": -1.58, "tensor": [[-1.24, 0.02, 0.32], [-0.17, -1.63, 0], [-0.03, -0.48, -1.88]]}], "infrared_active_frequencies_cm-1": [29, 38, 55, 66, 70, 75, 80, 135, 140, 155, 179, 195, 212, 231, 238, 254, 270, 315, 329, 359, 360], "permittivity_that_each_adds": [4.05, 1.64, 0.11, 0.0, 0.03, 0.03, 0.05, 0.01, 0.01, 0.38, 0.1, 0.0, 0.09, 0.12, 0.03, 0.54, 0.2, 0.04, 0.08, 0.19, 0.04], "other_optical_frequencies_cm-1": [], "highest_polar_longitudinal_frequency_cm-1": 374}, "ground_state": {"method": "r²SCAN+rVV10", "program": "dft", "energy_above_hull_meV_per_atom": 89, "magnetic_order": "none"}, "notes_on_the_results": {"notes": ["Light that passes straight through the layers has indices of 2.450 and 2.759, which differ by 0.309. The least direct gap is only 1.42 eV in r²SCAN+rVV10, whose gaps are usually too narrow, so the electronic permittivity and the figures that grow with it may be too large. In our tests r²SCAN's ε∞ was 7% above measurement in GaAs, but 29% in Cu₂O, whose band edge has d states.", "For a field straight across the layers the static permittivity is 19.9. Of the 7.73 that the ions add to the mean permittivity, 4.05 comes from the vibration at 29 cm⁻¹ (kinetic energy 47% Ca, 34% Se and 10% Au) and 1.64 from that at 38 cm⁻¹ (44% Ca, 25% Au, 18% S and 12% Se). The polar vibrations' mean frequency, weighted by what each adds and taken over inverse squares, is 36 cm⁻¹.", "The lowest optical vibration's kinetic energy is 47% Ca, 34% Se and 10% Au, and the highest one's 76% S and 22% Ge.", "The stiffness against its softest strain is too small, or too uncertain, to tell whether the structure is mechanically stable."]}, "run_times": {"this_property": ["r²SCAN+rVV10 finite-difference Γ-point phonons with their ground state (8 atoms, 5×5×5 k-mesh): 2.4 min on 16 vCPUs (Intel Xeon).", "r²SCAN DFPT permittivity and Born charges with their ground state (8 atoms, 5×5×5 k-mesh, further k-points of its own for the field's response): 44 s on 16 vCPUs (AMD EPYC).", "Together these used 50 vCPU-minutes."]}}